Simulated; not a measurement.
{"formula": "SrNb2O6", "space_group": "C2/m", "property": "large polarons", "method": {"name": "r²SCAN, by Fröhlich's model and Feynman's solution of it, from the band masses, the Born charges and the vibrations at Γ", "program": "dft", "known_error": "In our tests on six simple semiconductors and halides, the electrons' coupling lay within 20% of the value that follows from measurements in five (listed by Devreese, arXiv:cond-mat/0004497) and was half of it in CuCl (whose measured phonon we took from memory), and holes, edges of d or f bands and compounds of Pb, Bi or Po weren't tested."}, "notes": ["Masses are in electron masses, at the polar phonons' energy from each band edge, and α is the Fröhlich coupling. The model leaves out short-range forces, which can trap a carrier whatever its α.", "Here k is in the reciprocal vectors of the cell that is given.", "The remaining notes are on the crystal's structure and ground state.", "In a wide-gap oxide of Ti, V, Nb, Ta, Mo or W, the gap in r²SCAN is typically 0 to 15% below the measured edge of absorption, by our tests."], "structure": {"cell": {"a": 9.989, "b": 3.868, "c": 7.539, "beta": 114.58}, "sites": [["Sr", "2a", 0, 0, 0], ["Nb", "4i", 0.1776, 0, 0.6214], ["O", "4i", 0.0153, 0, 0.6775], ["O", "4i", 0.3, 0, 0.4342], ["O", "4i", 0.3266, 0, 0.8626]], "relaxed_in": "r²SCAN", "starting_structure": "a calculated one from the Alexandria database"}, "values": {"electron_frohlich_coupling": 3.38, "electron_polaron_binding_meV": 240, "electron_polaron_mass_m_e": 3.2, "hole_frohlich_coupling": 3.8, "hole_polaron_binding_meV": 291, "hole_polaron_mass_m_e": null, "mean_longitudinal_polar_phonon_meV": 70}, "ground_state": {"method": "r²SCAN", "program": "dft", "energy_above_hull_meV_per_atom": 23, "magnetic_order": "none"}, "notes_on_the_results": {"notes": ["ε∞ is 3.85 and ε₀ is 14.6, and 1/ε∞ − 1/ε₀, as a mean over directions, is 0.189. The longitudinal polar modes that screen most lie between 33 and 109 meV. One mean stands for them only roughly.", "Electrons, at the zone-boundary point k = (1, 0, 0): the conductivity mass is 1.3, and α uses ⟨√m⟩² = 1.5. Summed over the polar modes, α is 3.38, and with a mean phonon of 68 meV the length √(ħ/2mω) is 6.2 Å. The polaron is bound by 240 meV, and its mass is 3.2. With the band's anisotropy, the coupling adds to the polaron's mass, to first order, as α = 4.21 would in a round band. By direction and band, the masses run from about 0.58 to 6.1 or more, so one mass stands for them only roughly.", "Holes, at the zone-boundary point k = (1, 0, 0): the conductivity mass is 1.7, and α uses ⟨√m⟩² = 2.0. Summed over the polar modes, α is 3.80, and with a mean phonon of 73 meV the length √(ħ/2mω) is 5.1 Å. The polaron is bound by 291 meV, and its mass is 6.1. With the band's anisotropy, the coupling adds to the polaron's mass, to first order, as α = 5.14 would in a round band. By direction and band, the masses run from about 0.78 to 21 or more, so one mass stands for them only roughly. So heavy a carrier, with so short a length, may really be a small polaron, which this model doesn't describe. Many carriers would lie further from the edge than the band was followed, so the conductivity mass and the polaron's mass are rough. The band is no ellipsoid, and by a rough estimate its warping could change the polaron's mass by over a fifth. So the polaron's mass counts as no value. Another valley at a point near k = (0, 0.51, 0.5), 0.07 eV further from the gap, is left out. By another interpolation of the bands, summed over the whole zone with any other valleys, the conductivity mass is about 2.5 instead.", "Each band within 0.12 eV of an edge is calculated out to 0.4 Å⁻¹ from it, and interpolated smoothly between the calculated directions. The conductivity mass is from the carriers' mean squared speed in those bands, by Boltzmann's weights. Their kT is set to two fifths of the phonons' energy, so that a parabolic band's current would be carried at that energy.", "For the coupling and the range of masses, a band is taken as a parabola in each direction, which understates α and the polaron's mass where it flattens further out. Where it doesn't reach the phonons' energy, the parabola is fitted where it comes nearest to that, and is rough. In the coupling, a split-off band counts by its Boltzmann factor at 300 K, or is left out if it's over 0.04 eV away and flat in some direction. A polaron's mass is the conductivity mass times the factor that Feynman's whole solution gives for the ellipsoid that best fits its band.", "The remaining notes are on the crystal's structure and ground state.", "The crystal lies 23 meV per atom above another structure of this formula, a measured one (COD 1530911) in space group P2_1/c."]}, "run_times": {"this_property": ["r²SCAN DFPT Γ-point phonons, permittivity and Born charges with their ground state (9 atoms, 72 k-points, further k-points of its own for the field's response): 15 s on 16 vCPUs (AMD EPYC).", "r²SCAN single point with band energies, 6 runs (9 atoms, 72 k-points): from 5 s (bands at 6 k-points) to 16 s (bands at 169 k-points) on 4 vCPUs, summing to 53 s.", "Together these used 7.5 vCPU-minutes."]}}